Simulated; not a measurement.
{"formula": "MgGaAlTe4", "space_group": "I-4", "property": "band gap under pressure", "method": {"name": "r²SCAN+rVV10, from cells of slightly less and more volume with the shape and atoms relaxed, at 0 K", "program": "dft", "known_error": "In our tests of r²SCAN on nine mostly stiff crystals without moments, the gap's dE/d ln V was on average 1.0 eV from the measured one and its dE/dP 7 meV per GPa, though a soft crystal's error per GPa can be many times that."}, "notes": ["The slopes leave out spin–orbit coupling, which can change them.", "The remaining notes are on the crystal's structure and ground state.", "The gap in r²SCAN+rVV10 is typically 20 to 30% too narrow, by our tests.", "With spin–orbit coupling a gap in r²SCAN+rVV10 is usually too narrow, so it needn't be nearer the real one than the gap without."], "caution": "Some of these results are doubtful; see the notes after them.", "structure": {"cell": {"a": 6.183, "c": 11.766}, "sites": [["Mg", "2a", 0, 0, 0], ["Ga", "2c", 0, 0.5, 0.25], ["Al", "2b", 0, 0, 0.5], ["Te", "8g", 0.2291, 0.2472, 0.6358]], "relaxed_in": "r²SCAN+rVV10", "starting_structure": "a calculated one from the Open Quantum Materials Database"}, "values": {"gap_slope_with_pressure_meV_per_GPa": -65.4, "gap_slope_with_log_volume_eV": 2.06, "least_direct_gap_slope_with_log_volume_eV": 0.83, "hydrostatic_bulk_modulus_GPa": 31.5}, "ground_state": {"method": "r²SCAN+rVV10", "program": "dft", "energy_above_hull_meV_per_atom": 2, "band_gap_eV": 1.78, "band_gap_with_spin_orbit_eV": 1.53, "magnetic_order": "none"}, "notes_on_the_results": {"notes": ["With 2% less and more volume (steps of 0.02 in ln V), and the shape and atoms relaxed, the pressure changes by +0.66 and −0.60 GPa, which is a bulk modulus of 31.5 GPa. Each 1% of volume changes a by 0.41% and c by 0.17%.", "The r²SCAN+rVV10 gap changes by −41 meV when squeezed and by +42 meV when stretched, so dE/d ln V is 2.06 eV and dE/dP is −65.4 meV per GPa.", "The least direct gap changes by −16 meV when squeezed and by +17 meV when stretched, so its dE/d ln V is 0.83 eV and its dE/dP is −26.2 meV per GPa.", "A slope of under 1 eV in the volume is within the method's error, so even its sign is unsure."]}, "run_times": {"this_property": ["r²SCAN+rVV10 relaxation in a fixed cell, 5 runs (7 atoms, 200 k-points): from 10 s (2 steps) to 15 s (4 steps) on 16 vCPUs (AMD EPYC), summing to 57 s.", "r²SCAN+rVV10 single point with band energies, 3 runs (7 atoms): from 16 s (4×4×4 k-mesh, bands at 44 k-points) to 17 s (36 k-points, bands at 37 k-points) on 4 vCPUs (AMD EPYC), summing to 50 s.", "Together these used 19 vCPU-minutes."]}}